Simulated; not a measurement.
{"formula": "Sr2NiGa3", "space_group": "Pmm2", "property": "optical response and colour of a metal", "method": {"name": "r²SCAN", "program": "dft", "known_error": "In our tests on 21 metals, its reflectance near 633 nm missed the measured one by 4 percentage points in the median, but by 19 to 28 in copper, TiN and AuAl₂, and in an earlier test by 38 in VN."}, "notes": ["The spectrum is that of independent particles, without local fields or spin–orbit coupling. The free electrons' damping isn't calculated, but taken as 0.1 eV. The transitions between bands are smeared by 0.1 eV, and their lifetimes, which would smooth peaks and dips, are left out.", "A reflectance is a flat surface's at normal incidence, and the colour is that of its mirror reflection in daylight. They and ε are means over polarisations. The film is free-standing and has that mean ε, and the sunlight is AM1.5G. The sphere is far smaller than the wavelength, and a value for a range is a mean over photon energy.", "The lowest plasmon is taken as the first energy at which ε₁ rises through zero with an ε₂ under 2, or under 5 if that zero is sharp. The strongest peak of energy loss can lie far higher. Over 8 eV ε₁ often grazes zero, so the plasmon can be many eV wide, and another zero could have counted. Its energy hasn't been tested against measurement."], "structure": {"cell": {"a": 4.268, "b": 4.668, "c": 7.334}, "sites": [["Sr", "1a", 0, 0, 0], ["Sr", "1c", 0.5, 0, 0.4898], ["Ni", "1b", 0, 0.5, 0.3223], ["Ga", "1b", 0, 0.5, 0.6468], ["Ga", "1d", 0.5, 0.5, 0.1732], ["Ga", "1d", 0.5, 0.5, 0.8253]], "relaxed_in": "r²SCAN", "starting_structure": "a calculated one from the Alexandria database"}, "values": {"unscreened_plasma_energy_of_free_electrons_eV": 4.14, "least_unscreened_plasma_energy_over_polarisations_eV": 2.89, "polarisation_of_plasmon_and_onset": "along c", "lowest_plasmon_eV": 11.54, "interband_onset_eV": null, "reflectance_percent": {"450 nm": 41, "550 nm": 61, "633 nm": 64, "650 nm": 64}, "permittivity_at_633_nm": {"ε1": -7.3, "ε2": 12}, "interband_ε2": {"0.5 eV": 55, "0.75 eV": 34, "1 eV": 33, "1.25 eV": 15, "1.5 eV": 12, "2 eV": 11, "3 eV": 6.9, "5 eV": 5.3}, "plasmonic_quality_−ε1/ε2_at_633_nm": 0.6, "colour_CIELAB": {"L*": 82, "a*": -4, "b*": 18, "C*": 18}, "sunlight_absorbed_by_an_opaque_piece_percent": 41, "daylight_through_a_10_nm_film_percent": 42, "width_of_hyperbolic_range_eV": 0.53, "absorption_of_a_small_sphere_in_water_um2_per_um3": {"400 to 700 nm": 29, "700 to 1350 nm": 5.3}, "mean_interband_ε2_from_800_to_2500_nm": 27}, "ground_state": {"method": "r²SCAN", "program": "dft", "energy_above_hull_meV_per_atom": 92, "magnetic_order": "none"}, "notes_on_the_results": {"notes": ["The free electrons' plasma energy is 4.14 eV (4.6 along a, 2.9 along b and 4.7 along c). The plasmon is given for light polarised along c, where the crystal conducts best. With the transitions between bands, the lowest plasmon lies at 11.54 eV, where that polarisation's ε₁ rises through zero and ε₂, with the free electrons' part, is 0.43.", "For light polarised along c, the ε₂ of the transitions between bands is already over 1 at 0.3 eV, the lowest energy that is looked at, so no onset is given. A clear window, in which it stays under 1 just above the plasmon, is looked for only where the plasmon lies under 5 eV.", "At 633 nm, by axis, ε is −13 + 13i along a, 5.2 + 15i along b and −14 + 9.1i along c. Depending on the polarisation, it reflects 71% along a, 44% along b and 77% along c, a contrast of 33 points.", "The absorption of a small sphere of it in water has no strong, clear peak between 0.5 and 5 eV, but rises to 75 μm² per μm³ by 5 eV. The sphere's plasmon needs ε₁ near −3.5 and a small ε₂.", "From 1.21 eV to 1.74 eV the crystal is hyperbolic: ε₁ is negative for one polarisation and positive for another, and in both larger in size than ε₂. The loss matters least at 1.48 eV, where ε is −5.3 + 20i along a, 9.0 + 5.5i along b and −23 + 13i along c. Its lower end is set by the positive ε₁, and just beyond it ε is 4.6 + 4.6i along b. Its upper end is set by the positive ε₁, and just beyond it ε is 11 + 12i along b."]}, "run_times": {"this_property": ["r²SCAN single point with independent-particle optics (6 atoms, 400 k-points, 200-point k-mesh for the optics, 97 bands, k·p interpolation between the k-points): 82 s on 4 vCPUs (AMD EPYC)."]}}